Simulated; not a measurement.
{"formula": "Ti2Bi3Sb", "space_group": "Fmm2", "property": "electric field gradients and quadrupole couplings", "method": {"name": "r²SCAN", "program": "dft", "known_error": "In our tests on 74 crystals, none a known magnet or with a U, 83 quadrupole couplings lay typically 10% from the measured ones, but small ones can be far off, and in four salts with nearly degenerate d orbitals Fe's Mössbauer splittings were mostly 1.6 to 3 times too large."}, "notes": ["The gradients are for atoms at rest. Vzz is the tensor's principal value of largest size. A coupling is the size of eQVzz/h, for the isotope's tabulated quadrupole moment Q (Stone, IAEA, INDC(NDS)-0833, 2021, and for Bi arXiv:2503.19488). A site's number counts its element's sites in the structure's order. The gradients are calculated with harder PAW data than usual, which can change the gradients at elements other than Bi by about a tenth.", "Spin–orbit coupling is left out, which can move the gradients at and beside Bi and Sb. In our tests it moved some heavy elements' by next to nothing, and Bi's in Bi₂Se₃ by over half.", "The gradients are those of the magnetic state, whose order, uneven filling of the orbitals or slight distortion can give a site a gradient or an asymmetry that the structure's symmetry forbids. Where it makes a site's atoms differ, the largest is given. An NQR line leaves out the hyperfine field of that order, which would split it."], "caution": "Some of these results are doubtful; see the notes after them.", "structure": {"cell": {"a": 5.889, "b": 9.772, "c": 9.893}, "sites": [["Ti", "8b", 0.25, 0.25, 0], ["Bi", "4a", 0, 0, 0.0991], ["Bi", "8c", 0, 0.157, 0.7506], ["Sb", "4a", 0, 0, 0.4092]], "relaxed_in": "r²SCAN", "starting_structure": "a calculated one from the Open Quantum Materials Database"}, "values": {"sites": {"Ti": {"Vzz_1e21_V_per_m2": -3.12, "asymmetry": 0.1, "isotope": "49Ti", "quadrupole_coupling_size_MHz": 18.6, "highest_NQR_line_MHz": 3.99}, "Bi1": {"Vzz_1e21_V_per_m2": -52.5, "asymmetry": 0.39, "Vzz_axis": "along b", "isotope": "209Bi", "quadrupole_coupling_size_MHz": 536, "highest_NQR_line_MHz": 88.2}, "Bi2": {"Vzz_1e21_V_per_m2": -49.6, "asymmetry": 0.2, "Vzz_axis": "along c", "isotope": "209Bi", "quadrupole_coupling_size_MHz": 506, "highest_NQR_line_MHz": 84.1}, "Sb": {"Vzz_1e21_V_per_m2": -18.6, "asymmetry": 0.68, "isotope": "121Sb", "quadrupole_coupling_size_MHz": 245, "highest_NQR_line_MHz": 68.2}}}, "ground_state": {"method": "r²SCAN", "program": "dft", "energy_above_hull_meV_per_atom": 59, "magnetic_order": "antiferromagnetic"}, "notes_on_the_results": {"notes": ["By Löwdin's projections, Bi1's p orbital along the axis of Vzz holds 1.27 electrons, and the two across it 1.04 each on average; Bi2's p orbital along the axis of Vzz holds 1.27 electrons, and the two across it 1.05 each on average. These counts move charge from anions to cations, so they compare only between sites with like neighbours, and to about 0.03 electron. In our tests such counts followed large changes of a gradient, but not always those of about 10%.", "At Ti and Sb, a coarser mesh of k-points may change the gradient by up to a quarter, or by 0.04 × 10²¹ V/m² where it is small.", "The remaining notes are on the crystal's structure and ground state.", "Only some starts reach its moments, and DFT often gives such a metal moments that the real one lacks, so this one's may not be real."]}, "run_times": {"this_property": ["r²SCAN single point with electric field gradients, 2 runs (12 atoms, spin-polarised, 800 eV cutoff): 2.6 min (300 k-points) and 6.9 min (700 k-points) on 16 vCPUs (Intel Xeon).", "r²SCAN single point (12 atoms, 336 k-points, spin-polarised): 1.8 min on 16 vCPUs (Intel Xeon).", "Together these used 3.0 vCPU-hours."]}}